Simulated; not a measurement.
{"title": "The residual resistivity of RuSi (CsCl type) with F on sites of Ru, 6.1 for each 100 of all its sites, which is 12% of its Ru sites", "composition, at.%": {"Si": 50.0, "Ru": 43.9, "F": 6.1}, "the perfect crystal": "RuSi (CsCl type), Pm-3m (221)", "series": ["The residual resistivity of RuSi (CsCl type) with F on sites of Ru", "The residual resistivity of RuSi (CsCl type) with defects, about 6 for each 100 of all the crystal's sites", "The residual resistivity of silicides with F on sites of the other element, about 6 for each 100 of all the crystal's sites"], "method": "The Kubo–Greenwood formula, summed by our own script on the levels and velocities of plane-wave PAW DFT in VASP 6.6.1, in r²SCAN, PBEsol and LDA, all on structures that PBEsol relaxed at 520 eV on 2×2×2 k-points. Each method has one self-consistent run on each cell, on 8 other inequivalent k-points, at 400 eV, with a Gaussian smearing of 0.1 eV and the PBE PAW datasets F, Si and Ru. The runs have no spin, and no moments were tried. A periodic cell conducts perfectly by itself, so each one's conductivity, as a mean over directions, was summed with an added scattering rate η of 0.1 to 0.5 eV (a Lorentzian's half width), and fitted to 1/(ρ + aη) + cη. The result is the cells' mean ρ, and the extrapolation is our own. The atoms are at rest, so it leaves out phonons, as well as grain boundaries, surfaces, spin–orbit coupling and localisation beyond the cell.", "structures found by": "Three supercells of different shapes each had 106 Si and 106 Ru sites. In each, 13 random Ru atoms were replaced by F. Each cell was shaken and relaxed on the learned potential PET-MAD, and PBEsol then relaxed its atoms and its cell. The disorder is frozen in, and wasn't annealed. We didn't calculate whether the crystal would hold so much, or would hold it in this form, so a real film may instead have other defects, clusters or a second phase.", "our tests": "We compared about 680 of our results with about 3 defects for each 100 sites, in PBEsol, with the dilute limit by another method and program, which they needn't match exactly. In hosts with ample carriers, about 530 defects with no spin gave a median of 0.99 times that limit, with four fifths between 0.78 and 1.22 times, and all between 0.3 and 2.5. Another 70 weak scatterers, whose limit is under 5 µΩ·cm, gave 0.8 to 2.3 times, and 34 that were run with spin 0.2 to 1.9. In semimetals and other hosts with few carriers, 46 gave 0.1 to 3.3 times. That leaves out the cases that we call unresolved and ten whose guests lay in another place, and no larger amount was compared. The functionals share these errors, so their spread is no bound on them.", "lab check": "This method narrowly passed its lab check on crystals. r²SCAN (or PBEsol, for three with moments) was off by a factor of 1.32 on average, where our limit for passing is 1.35, against the measured residual resistivities of 21 crystals with 2 to 26% of vacancies or solutes. It gave 0.6 to 1.3 times the measured value, but 3.5 times for one nitride whose perfect crystal is unstable. It put in the right order all ten pairs that differ only in amount, and whose measured values differ by over 20%. None had interstitials or exchanged atoms, and none was of NiAl, TiN, Ru, Mo, Rh or Ir.", "doubts": ["Some of these results are doubtful; see the notes after them."], "results": {"r²SCAN": {"the residual resistivity, in µΩ·cm": 82.5, "the same from each cell alone, µΩ·cm": [75.6, 93.0, 79.0], "the same from η of 0.2 to 0.6 eV, µΩ·cm": 91.6, "the same for the perfect crystal, which should give zero, µΩ·cm": 2.0, "states at the Fermi level, per eV and atom": 0.22, "the perfect crystal's states there": 0.12}, "PBEsol": {"the residual resistivity, in µΩ·cm": 85.4, "the same from each cell alone, µΩ·cm": [88.3, 99.5, 68.5], "the same from η of 0.2 to 0.6 eV, µΩ·cm": 93.5, "the same for the perfect crystal, which should give zero, µΩ·cm": 1.7, "states at the Fermi level, per eV and atom": 0.23, "the perfect crystal's states there": 0.14}, "LDA": {"the residual resistivity, in µΩ·cm": 84.5, "the same from each cell alone, µΩ·cm": [95.1, 93.3, 65.0], "the same from η of 0.2 to 0.6 eV, µΩ·cm": 91.8, "the same for the perfect crystal, which should give zero, µΩ·cm": 1.7, "states at the Fermi level, per eV and atom": 0.24, "the perfect crystal's states there": 0.14}}, "the methods' range, as % of their mean": 3, "the resistivity over the number of defects for each 100 of all the sites, µΩ·cm": {"r²SCAN": 13, "PBEsol": 14, "LDA": 14}, "each element's rough share of the states at the Fermi level within the atoms' spheres, in r²SCAN, %": {"Si": 17, "Ru": 82, "F": 2}, "the relaxed cells, in PBEsol": {"density, g/cm³": 7.94, "the perfect crystal's density, g/cm³": 8.67, "swelling over the perfect crystal with as many sites, % by volume (unsure by 0.5 points or more)": 0.7, "the largest principal strain of any cell against the perfect crystal, at equal volumes, % (unsure by up to 2 points)": 1.0, "rms move of the atoms from their sites, Å": 0.27, "shortest and typical distance from an atom of the first element to the nearest of the second, Å": {"F–F": [2.23, 3.4], "F–Ru": [2.22, 2.63], "F–Si": [1.69, 1.79], "Ru–Ru": [2.76, 2.87], "Ru–Si": [2.28, 2.45], "Si–Si": [2.51, 2.82]}}, "the first cell": {"vectors, Å": [[0.032, -11.612, 5.854], [2.883, -5.803, -11.687], [14.674, 2.894, 2.99]], "atoms, Å": [["F", 2.69, -7.7, -0.09], ["F", 3.23, -5.73, 1.05], ["F", 5.79, -14.43, -5.87], ["F", 5.96, -8.98, 2.74], ["F", 5.62, -5.3, -5.09], ["F", 6.08, -3.5, -6.36], ["F", 8.44, -12.42, -2.99], ["F", 9.18, -11.96, 2.24], ["F", 8.61, -2.18, -2.48], ["F", 14.69, -13.82, -3.06], ["F", 14.28, -9.23, 3.28], ["F", 14.88, -4.99, 5.8], ["F", 14.49, -0.15, 2.12], ["Si", 4.35, -10.17, -7.3], ["Si", 4.4, -15.92, -4.33], ["Si", 4.31, -12.95, -4.23], ["Si", 4.37, -13.03, -1.35], ["Si", 4.34, -10.14, -4.36], ["Si", 4.24, -10.05, -1.39], ["Si", 4.14, -10.06, 1.2], ["Si", 4.55, -10.16, 4.38], ["Si", 4.45, -7.19, -7.25], ["Si", 4.33, -7.33, -4.4], ["Si", 4.51, -7.25, -1.55], ["Si", 4.9, -7.74, 1.79], ["Si", 4.59, -7.35, 4.32], ["Si", 4.25, -4.43, -7.33], ["Si", 4.34, -4.3, -4.36], ["Si", 4.36, -4.46, -1.36], ["Si", 4.4, -4.43, 1.41], ["Si", 7.28, -10.15, -7.28], ["Si", 4.44, -13.16, 1.5], ["Si", 4.42, -1.46, -1.44], ["Si", 4.45, -1.46, 1.49], ["Si", 7.4, -16.01, -4.33], ["Si", 6.88, -13.43, -4.75], ["Si", 7.36, -12.82, -1.58], ["Si", 7.41, -10.28, -4.24], ["Si", 7.36, -10.2, -1.49], ["Si", 7.18, -10.06, 1.6], ["Si", 7.61, -10.46, 4.22], ["Si", 7.23, -7.17, -7.22], ["Si", 7.35, -7.28, -4.4], ["Si", 7.36, -7.26, -1.48], ["Si", 7.42, -7.22, 1.44], ["Si", 7.32, -7.33, 4.41], ["Si", 10.3, -13.04, -4.41], ["Si", 7.31, -4.44, -7.21], ["Si", 7.64, -4.1, -4.07], ["Si", 7.38, -4.36, -1.42], ["Si", 7.33, -4.36, 1.5], ["Si", 7.32, -4.36, 4.41], ["Si", 7.01, -13.32, 1.26], ["Si", 7.41, -1.49, -1.43], ["Si", 7.35, -1.45, 1.51], ["Si", 10.21, -7.26, -7.25], ["Si", 10.23, -4.36, -10.18], ["Si", 10.31, -13.06, -1.35], ["Si", 10.16, -10.25, -4.29], ["Si", 10.15, -10.26, -1.5], ["Si", 10.32, -10.09, 1.52], ["Si", 10.31, -10.23, 4.38], ["Si", 10.27, -7.25, -4.36], ["Si", 10.27, -7.28, -1.41], ["Si", 10.26, -7.27, 1.47], ["Si", 10.28, -7.26, 4.42], ["Si", 13.15, -13.14, -4.38], ["Si", 10.23, -4.35, -7.23], ["Si", 10.23, -4.26, -4.26], ["Si", 10.27, -4.3, -1.43], ["Si", 10.28, -4.38, 1.54], ["Si", 10.26, -4.36, 4.43], ["Si", 10.29, -1.52, -4.31], ["Si", 10.42, -1.4, -1.31], ["Si", 10.3, -1.45, 1.54], ["Si", 13.14, -7.25, -7.22], ["Si", 10.31, 1.48, 1.52], ["Si", 13.15, -13.09, -1.36], ["Si", 13.15, -10.17, -4.35], ["Si", 13.16, -10.18, -1.43], ["Si", 13.2, -10.16, 1.46], ["Si", 13.28, -10.12, 4.49], ["Si", 13.17, -7.26, -4.35], ["Si", 13.16, -7.25, -1.43], ["Si", 13.18, -7.32, 1.48], ["Si", 13.31, -7.22, 4.52], ["Si", 13.51, -6.92, 7.12], ["Si", 13.23, -4.27, -7.32], ["Si", 13.19, -4.38, -4.33], ["Si", 13.22, -4.36, -1.37], ["Si", 13.2, -4.35, 1.51], ["Si", 13.09, -4.4, 4.38], ["Si", 16.05, -10.12, -4.26], ["Si", 13.21, -1.45, -4.33], ["Si", 13.24, -1.46, -1.36], ["Si", 13.27, -1.43, 1.63], ["Si", 13.26, -1.41, 4.43], ["Si", 12.99, 1.77, 1.75], ["Si", 16.13, -4.35, -7.36], ["Si", 16.18, -13.12, -1.34], ["Si", 16.08, -10.15, -1.38], ["Si", 16.09, -10.17, 1.51], ["Si", 1.56, -13.03, 1.56], ["Si", 16.1, -7.27, -4.34], ["Si", 16.11, -7.27, -1.42], ["Si", 1.32, -10.25, -1.32], ["Si", 1.35, -10.18, 1.42], ["Si", 1.47, -10.08, 4.34], ["Si", 16.1, -4.37, -4.33], ["Si", 16.09, -4.37, -1.39], ["Si", 1.48, -7.35, -1.41], ["Si", 1.41, -7.62, 1.44], ["Si", 4.6, -13.27, -6.97], ["Si", 16.12, -1.49, -4.34], ["Si", 1.46, -4.36, -4.35], ["Si", 1.71, -4.63, -1.23], ["Si", 1.29, -4.19, 1.32], ["Si", 1.57, -1.37, -1.4], ["Si", 4.31, -7.32, -10.28], ["Ru", 17.55, -8.59, -5.75], ["Ru", 3.05, -5.76, -11.58], ["Ru", 2.78, -14.46, -5.78], ["Ru", 2.92, -14.5, -2.87], ["Ru", 2.9, -11.59, -5.83], ["Ru", 2.78, -11.59, -2.88], ["Ru", 2.85, -11.65, 0.04], ["Ru", 3.02, -11.62, 2.96], ["Ru", 2.87, -8.66, -8.81], ["Ru", 2.9, -8.72, -5.89], ["Ru", 2.9, -8.72, -2.96], ["Ru", 2.99, -8.77, 2.86], ["Ru", 2.9, -5.81, -8.74], ["Ru", 2.83, -5.85, -5.84], ["Ru", 3.0, -5.84, -2.9], ["Ru", 2.9, -5.92, 3.26], ["Ru", 2.97, -2.94, -5.81], ["Ru", 2.85, -2.94, -2.85], ["Ru", 2.99, -2.89, 0.0], ["Ru", 3.07, 0.02, 0.05], ["Ru", 5.84, -14.41, -2.88], ["Ru", 5.83, -11.51, -5.63], ["Ru", 5.65, -11.49, -2.72], ["Ru", 5.8, -11.57, 0.16], ["Ru", 6.0, -11.84, 3.03], ["Ru", 5.81, -8.77, -8.82], ["Ru", 5.83, -8.64, -5.91], ["Ru", 5.87, -8.7, -3.06], ["Ru", 5.89, -8.69, -0.18], ["Ru", 5.91, -8.64, 6.01], ["Ru", 5.83, -5.75, -8.72], ["Ru", 5.95, -5.85, -2.89], ["Ru", 5.97, -5.78, -0.06], ["Ru", 5.84, -5.82, 2.88], ["Ru", 5.76, -3.07, -2.85], ["Ru", 5.95, -2.87, 0.03], ["Ru", 5.87, -2.92, 2.96], ["Ru", 5.97, 0.05, 0.05], ["Ru", 8.74, -14.66, -2.77], ["Ru", 8.79, -11.53, -5.89], ["Ru", 8.72, -11.59, -0.05], ["Ru", 8.76, -8.67, -5.82], ["Ru", 8.79, -8.72, -2.9], ["Ru", 8.79, -8.74, 0.04], ["Ru", 8.84, -8.74, 2.97], ["Ru", 8.84, -8.76, 5.87], ["Ru", 8.76, -5.86, -8.71], ["Ru", 8.75, -5.76, -5.78], ["Ru", 8.84, -5.78, -2.87], ["Ru", 8.87, -5.82, 0.04], ["Ru", 8.76, -5.82, 2.97], ["Ru", 8.87, -2.83, -5.74], ["Ru", 8.87, -2.95, 0.17], ["Ru", 8.81, -2.9, 3.03], ["Ru", 8.88, -0.05, 0.02], ["Ru", 11.66, -14.53, -2.88], ["Ru", 11.7, -11.63, -5.82], ["Ru", 11.69, -11.64, -2.87], ["Ru", 11.67, -11.62, 0.1], ["Ru", 11.92, -11.55, 3.06], ["Ru", 11.69, -8.73, -5.78], ["Ru", 11.7, -8.71, -2.9], ["Ru", 11.71, -8.73, -0.02], ["Ru", 11.7, -8.64, 2.87], ["Ru", 11.75, -8.75, 5.75], ["Ru", 11.66, -5.81, -8.71], ["Ru", 11.7, -5.8, -5.79], ["Ru", 11.74, -5.78, -2.88], ["Ru", 11.75, -5.81, 0.04], ["Ru", 11.65, -5.8, 2.96], ["Ru", 11.74, -5.83, 5.91], ["Ru", 11.78, -2.92, -5.8], ["Ru", 11.72, -2.86, -2.86], ["Ru", 11.78, -2.92, 0.07], ["Ru", 11.73, -2.88, 2.98], ["Ru", 11.83, -0.01, 0.13], ["Ru", 11.67, 0.04, 3.02], ["Ru", 14.58, -11.56, -2.86], ["Ru", 14.64, -11.64, 0.02], ["Ru", 14.79, -11.74, 2.89], ["Ru", 14.63, -8.72, -5.81], ["Ru", 14.62, -8.7, -2.88], ["Ru", 14.6, -8.72, 0.03], ["Ru", 14.7, -8.7, 6.11], ["Ru", 14.63, -5.81, -5.79], ["Ru", 14.65, -5.83, -2.88], ["Ru", 14.66, -5.82, 0.02], ["Ru", 14.5, -5.89, 2.89], ["Ru", 14.67, -2.94, -5.78], ["Ru", 14.62, -2.96, -2.83], ["Ru", 14.71, -2.87, 0.12], ["Ru", 14.7, -3.04, 3.07], ["Ru", 14.69, 0.05, -0.14]]}, "notes_on_the_results": {"doubts": ["In the relaxation up to 13 of a cell's atoms on sites moved by over 0.6 Å, so many of its defects may have changed their form, and the name says only how they began."]}, "run_times": ["relaxations with the learned potential PET-MAD, and not DFT, 4 runs (212 atoms): 35 to 211 s each on 4 vCPUs (AMD EPYC, Intel Xeon).", "PBEsol relaxation, in VASP, 6 runs (212 atoms): 595 to 4,978 s each on 32 vCPUs (AMD EPYC, Intel Xeon).", "r²SCAN single point with optical matrix elements, in VASP, 6 runs (212 atoms): 1,211 to 2,432 s each on 32 vCPUs (AMD EPYC, Intel Xeon).", "PBEsol single point with optical matrix elements, in VASP, 6 runs (212 atoms): 935 to 2,339 s each on 32 vCPUs (AMD EPYC, Intel Xeon).", "LDA single point with optical matrix elements, in VASP, 6 runs (212 atoms): 882 to 1,897 s each on 32 vCPUs (AMD EPYC, Intel Xeon)."]}